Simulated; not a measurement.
{"formula": "Zr3Ni8In", "space_group": "R3m", "property": "orbital make-up of the electronic states", "method": {"name": "r²SCAN, with Löwdin's projections of the states", "program": "our DFT code", "known_error": "In our tests on 61 crystals, our DFT code and VASP agreed within 0.05 eV on a centre and 1 point on a share nine times in ten, but another choice of orbitals often changes a share by 10 to 60% of itself, and typically moves a centre by 0.1 eV, or by 0.3 for an early metal's d and 0.7 for a metal's p."}, "notes": ["Our DFT code projects the states on free atoms' orbitals, made orthogonal by Löwdin's method, and our own script averages over energy, so counts and shares are approximate.", "A shell's centre is the mean energy of the middle 80% of its filled states, over all its element's atoms, and its marks are the means around their 10% and 90% points. Its count includes its share of the bonds, so a formally empty shell has one too.", "Energies are from the Fermi level, and states are counted down to −12 eV, or −17 for Zr 4d, In 5s and In 5p. A shell may have gaps between its marks, so its centre is a mean and needn't be a level. Weight in a distant band can pull a mark far out, and the centre too.", "Densities of states are of both spins, and are converged to about 5%, except beside narrow peaks and in dips. Those at the Fermi level are averaged over about 0.1 eV, so beside a steep edge they take in its tail.", "The rest of the states lies in shells that aren't named, such as most elements' outer s, or in no orbital, as between the atoms. Most metals' empty p shells aren't projected on, so their neighbours' counts and shares take in part of that weight.", "These states are calculated without spin–orbit coupling, which would split In 5p."], "caution": "The crystal's structure or ground state is in some doubt; see the notes after the results.", "values": {"filled_shells": {"Zr 4d": {"electrons_per_atom": 3.2, "centre_eV": -2.77, "lower_mark_eV": -5.0, "upper_mark_eV": -0.6}, "Ni 3d": {"electrons_per_atom": 8.8, "centre_eV": -2.19, "lower_mark_eV": -3.7, "upper_mark_eV": -0.8}, "In 5s": {"electrons_per_atom": 1.2, "centre_eV": -6.79, "lower_mark_eV": -8.7, "upper_mark_eV": -2.1}, "In 5p": {"electrons_per_atom": 2.6, "centre_eV": -3.76, "lower_mark_eV": -6.3, "upper_mark_eV": -0.9}}, "states_at_the_fermi_level_per_eV_per_atom": 0.69, "mean_states_per_eV_per_atom_in_ranges_from_the_fermi_level": {"−1.5 to 0 eV": 1.48, "−0.3 to 0 eV": 0.71, "0 to 0.3 eV": 0.61, "0 to 1.5 eV": 0.81}, "shares_at_the_fermi_level_percent": {"Ni 3d": 57, "Zr 4d": 21, "In 5p": 6, "In 5s": 1, "the rest": 15}, "states_at_the_fermi_level_per_eV_per_atom_of_its_element": {"Zr 4d": 0.58, "Ni 3d": 0.59, "In 5s": 0.058, "In 5p": 0.47}}, "structure": {"cell": {"a": 4.869, "c": 23.914}, "sites": [["Zr", "3a", 0, 0, 0], ["Zr", "3a", 0, 0, 0.1261], ["Zr", "3a", 0, 0, 0.5087], ["Ni", "3a", 0, 0, 0.3161], ["Ni", "3a", 0, 0, 0.8166], ["Ni", "9b", 0.1653, 0.8347, 0.4016], ["Ni", "9b", 0.1683, 0.8317, 0.8986], ["In", "3a", 0, 0, 0.6326]], "relaxed_in": "r²SCAN", "starting_structure": "a calculated one from the Alexandria database"}, "ground_state": {"method": "r²SCAN", "program": "our DFT code", "energy_above_hull_meV_per_atom": 32, "magnetic_order": "ferromagnetic", "kind_of_order_is_decided_in_this_method": false}, "notes_on_the_results": {"notes": ["Within 1.5 eV of the Fermi level the density of states, per eV and atom and averaged over about 0.1 eV, is highest (2.81) at −1.35 eV. It stays above half of that from −1.63 to −0.88 eV, which reaches beyond those 1.5 eV. Within 1.5 eV of the Fermi level it is lowest (0.49) at +0.25 eV.", "The remaining notes are on the crystal's structure and ground state.", "The magnetic order is undecided, since the lowest states are too close to rank with confidence. DFT often gives a metal weak moments that the real one lacks, so this one's may not be real."]}, "run_times": {"this_property": ["Our DFT code, r²SCAN single point with density of states (12 atoms, 9×9×9 k-mesh, 16×16×16 k-mesh for the density of states, spin-polarised): 8.9 min on 16 vCPUs (Intel Xeon)."]}}